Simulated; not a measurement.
{"formula": "NbP4O12", "space_group": "C2/c", "property": "Bader charges", "method": {"name": "r²SCAN, with Bader's analysis of the density", "program": "our DFT code", "known_error": "In our tests on over 100 crystals, our DFT code's and VASP's mean charges of an element differed by 0.01 e in the median, and by about 0.3 e at most, in perchlorates, where our DFT code's match a calculation with all the electrons."}, "notes": ["Sites are numbered by element in the order of the structure's list, and are given only where an element's atoms differ by 0.05 e or more.", "A Bader charge is not an oxidation state: in a salt it's usually smaller, and in an alloy it also counts how the atoms share the space.", "Our own script averages the atoms' charges, and gives any maximum of the density on a bond between two like atoms of a non-metal or metalloid to those atoms.", "The remaining notes are on the crystal's structure and ground state.", "r²SCAN can choose the wrong magnetic order, or give one to a crystal that really has none."], "caution": "The crystal's structure or ground state is in some doubt; see the notes after the results.", "values": {"mean_charges_e": {"Nb": 2.69, "P": 3.89, "O": -1.52}, "charges_of_unlike_sites_e": {"O1": -1.51, "O2": -1.48, "O3": -1.6, "O4": -1.6, "O5": -1.44, "O6": -1.49}, "mean_basin_volumes_Å3": {"Nb": 10.5, "P": 2.9, "O": 16.3}}, "structure": {"cell": {"a": 12.141, "b": 8.367, "c": 10.356, "beta": 121.42}, "sites": [["Nb", "4e", 0, 0.0547, 0.25], ["P", "8f", -0.0003, 0.2638, 0.973], ["P", "8f", 0.2009, 0.4844, 0.1871], ["O", "8f", 0.0282, 0.1244, 0.9058], ["O", "8f", 0.0248, 0.2328, 0.4018], ["O", "8f", 0.1131, 0.3616, 0.6602], ["O", "8f", 0.1179, 0.3846, 0.033], ["O", "8f", 0.1856, 0.0432, 0.3251], ["O", "8f", 0.2294, 0.4024, 0.3248]], "relaxed_in": "r²SCAN", "starting_structure": "a calculated one from the Materials Project"}, "ground_state": {"method": "r²SCAN", "program": "our DFT code", "energy_above_hull_meV_per_atom": 16, "magnetic_order": "antiferromagnetic", "kind_of_order_is_decided_in_this_method": false}, "notes_on_the_results": {"notes": ["The basins leave out 3% of the cell, where the density is under 0.001 electrons per bohr³.", "The remaining notes are on the crystal's structure and ground state.", "Learned potentials relaxed some other structures of this formula and put them higher, and DFT didn't calculate them, so one may still be lower.", "The magnetic order is undecided, since the lowest states are too close to rank with confidence.", "The gap depends on the order: in r²SCAN and on the same k-points, another state, with a net moment of 1.0 μB per formula unit, has a gap that is 0.20 eV narrower.", "Without a U, the gap in r²SCAN of a compound with moments on an open d shell can be several times too narrow."]}, "run_times": {"this_property": ["Our DFT code, r²SCAN single point with Bader charges (34 atoms, 100 k-points, spin-polarised): 2.1 min on 16 vCPUs (Intel Xeon)."]}}